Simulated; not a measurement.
{"series": "Responses to fields and strains: Fluorite oxides with 2 Ca on cation sites and 2 W on cation sites, in a cell of 32 formula units, stress-free", "what_changes": "the host", "about": "These values are gathered from the members' own records, and the series may have further members that aren't given here. A pair of members is compared in the methods that have both. The methods disagree on it if two put it in opposite orders, each by more than any stated margin, and it's otherwise too close to tell if one is within that margin. Signs are counted likewise. A percentage is null where the mean size is within the margin. Agreement between methods doesn't show that they're right.", "quantities": [{"quantity": "the polar phase's mean static permittivity", "methods_and_checks": ["DFT, for one domain at 0 K, from structures that the learned potential PET-MAD proposed. Each functional has its own relaxations. Against measurements, the static permittivity of stress-free cells in r²SCAN+rVV10 had errors of −31 to +145% (8 values) in HfO2 and its alloys and −11 to +27% (6 values) in ZrO2 and its alloys."], "members": [{"member": "Hf0.5Zr0.5O2", "r²SCAN+rVV10": 24.4, "r²SCAN": 25.4, "PBEsol": 25.8, "LDA": 23.9, "HSE06": 24.6}, {"member": "HfO2", "r²SCAN+rVV10": 22.4, "r²SCAN": 23.4, "PBEsol": 23.9, "LDA": 22.4, "HSE06": 22.7}, {"member": "ZrO2", "r²SCAN+rVV10": 26.6, "r²SCAN": 27.9, "PBEsol": 27.9, "LDA": 25.7, "HSE06": 27.1}], "agreement": {"margin": 0.3, "all methods": {"on_each_member's_sign": {"agree": 3, "disagree": 0}, "on_each_pair's_order": {"agree": 3, "disagree": 0}}, "r²SCAN against r²SCAN+rVV10": {"on_each_member's_sign": {"agree": 3, "disagree": 0}, "on_each_pair's_order": {"agree": 3, "disagree": 0}, "mean_difference": 1.1, "mean_absolute_difference_as_percent_of_the_mean_size": 4.5, "mean_absolute_difference_in_changes_between_members_as_percent_of_their_mean_size": 7.1}, "PBEsol against r²SCAN+rVV10": {"on_each_member's_sign": {"agree": 3, "disagree": 0}, "on_each_pair's_order": {"agree": 3, "disagree": 0}, "mean_difference": 1.4, "mean_absolute_difference_as_percent_of_the_mean_size": 5.7, "mean_absolute_difference_in_changes_between_members_as_percent_of_their_mean_size": 4.8}, "LDA against r²SCAN+rVV10": {"on_each_member's_sign": {"agree": 3, "disagree": 0}, "on_each_pair's_order": {"agree": 3, "disagree": 0}, "mean_difference": -0.467, "mean_absolute_difference_as_percent_of_the_mean_size": 1.9, "mean_absolute_difference_in_changes_between_members_as_percent_of_their_mean_size": 21.4}, "HSE06 against r²SCAN+rVV10": {"on_each_member's_sign": {"agree": 3, "disagree": 0}, "on_each_pair's_order": {"agree": 3, "disagree": 0}, "mean_difference": 0.333, "mean_absolute_difference_as_percent_of_the_mean_size": 1.4, "mean_absolute_difference_in_changes_between_members_as_percent_of_their_mean_size": 7.1}}}, {"quantity": "the polar phase's e33, in C/m²", "methods_and_checks": ["DFT, for one domain at 0 K, from structures that the learned potential PET-MAD proposed. Each functional has its own relaxations. Signs are for an axis along the polarisation, as counted from the fluorite structure. This quantity wasn't checked against measurements in HfO2 or ZrO2."], "members": [{"member": "Hf0.5Zr0.5O2", "r²SCAN+rVV10": -1.61, "r²SCAN": -1.54, "PBEsol": -1.48, "LDA": -1.62, "HSE06": -1.5}, {"member": "HfO2", "r²SCAN+rVV10": -1.46, "r²SCAN": -1.39, "PBEsol": -1.38, "LDA": -1.48, "HSE06": -1.42}, {"member": "ZrO2", "r²SCAN+rVV10": -1.82, "r²SCAN": -1.77, "PBEsol": -1.64, "LDA": -1.82, "HSE06": -1.73}], "agreement": {"margin": 0.015, "all methods": {"on_each_member's_sign": {"agree": 3, "disagree": 0}, "on_each_pair's_order": {"agree": 3, "disagree": 0}}, "r²SCAN against r²SCAN+rVV10": {"on_each_member's_sign": {"agree": 3, "disagree": 0}, "on_each_pair's_order": {"agree": 3, "disagree": 0}, "mean_difference": 0.0633, "mean_absolute_difference_as_percent_of_the_mean_size": 3.9, "mean_absolute_difference_in_changes_between_members_as_percent_of_their_mean_size": 5.6}, "PBEsol against r²SCAN+rVV10": {"on_each_member's_sign": {"agree": 3, "disagree": 0}, "on_each_pair's_order": {"agree": 3, "disagree": 0}, "mean_difference": 0.13, "mean_absolute_difference_as_percent_of_the_mean_size": 8.0, "mean_absolute_difference_in_changes_between_members_as_percent_of_their_mean_size": 27.8}, "LDA against r²SCAN+rVV10": {"on_each_member's_sign": {"agree": 3, "disagree": 0}, "on_each_pair's_order": {"agree": 3, "disagree": 0}, "mean_difference": -0.01, "mean_absolute_difference_as_percent_of_the_mean_size": 0.6, "mean_absolute_difference_in_changes_between_members_as_percent_of_their_mean_size": 5.6}, "HSE06 against r²SCAN+rVV10": {"on_each_member's_sign": {"agree": 3, "disagree": 0}, "on_each_pair's_order": {"agree": 3, "disagree": 0}, "mean_difference": 0.08, "mean_absolute_difference_as_percent_of_the_mean_size": 4.9, "mean_absolute_difference_in_changes_between_members_as_percent_of_their_mean_size": 19.4}}}, {"quantity": "the polar phase's d33 with its plane clamped, in pm/V", "methods_and_checks": ["DFT, for one domain at 0 K, from structures that the learned potential PET-MAD proposed. Each functional has its own relaxations. Signs are for an axis along the polarisation, as counted from the fluorite structure. This quantity wasn't checked against measurements in HfO2 or ZrO2."], "members": [{"member": "Hf0.5Zr0.5O2", "r²SCAN+rVV10": -4.49, "r²SCAN": -4.28, "PBEsol": -4.28, "LDA": -4.52, "HSE06": -4.06}, {"member": "HfO2", "r²SCAN+rVV10": -3.89, "r²SCAN": -3.7, "PBEsol": -3.82, "LDA": -3.96, "HSE06": -3.74}, {"member": "ZrO2", "r²SCAN+rVV10": -5.23, "r²SCAN": -5.07, "PBEsol": -4.85, "LDA": -5.21, "HSE06": -4.81}], "agreement": {"margin": 0.05, "all methods": {"on_each_member's_sign": {"agree": 3, "disagree": 0}, "on_each_pair's_order": {"agree": 3, "disagree": 0}}, "r²SCAN against r²SCAN+rVV10": {"on_each_member's_sign": {"agree": 3, "disagree": 0}, "on_each_pair's_order": {"agree": 3, "disagree": 0}, "mean_difference": 0.187, "mean_absolute_difference_as_percent_of_the_mean_size": 4.1, "mean_absolute_difference_in_changes_between_members_as_percent_of_their_mean_size": 3.7}, "PBEsol against r²SCAN+rVV10": {"on_each_member's_sign": {"agree": 3, "disagree": 0}, "on_each_pair's_order": {"agree": 3, "disagree": 0}, "mean_difference": 0.22, "mean_absolute_difference_as_percent_of_the_mean_size": 4.8, "mean_absolute_difference_in_changes_between_members_as_percent_of_their_mean_size": 23.1}, "LDA against r²SCAN+rVV10": {"on_each_member's_sign": {"agree": 3, "disagree": 0}, "on_each_pair's_order": {"agree": 3, "disagree": 0}, "mean_difference": -0.0267, "mean_absolute_difference_as_percent_of_the_mean_size": 0.9, "mean_absolute_difference_in_changes_between_members_as_percent_of_their_mean_size": 6.7}, "HSE06 against r²SCAN+rVV10": {"on_each_member's_sign": {"agree": 3, "disagree": 0}, "on_each_pair's_order": {"agree": 3, "disagree": 0}, "mean_difference": 0.333, "mean_absolute_difference_as_percent_of_the_mean_size": 7.3, "mean_absolute_difference_in_changes_between_members_as_percent_of_their_mean_size": 20.9}}}, {"quantity": "the tetragonal phase's mean static permittivity", "methods_and_checks": ["DFT, for one domain at 0 K, from structures that the learned potential PET-MAD proposed. Each functional has its own relaxations. Against measurements, the static permittivity of stress-free cells in r²SCAN+rVV10 had errors of −31 to +145% (8 values) in HfO2 and its alloys and −11 to +27% (6 values) in ZrO2 and its alloys."], "members": [{"member": "Hf0.5Zr0.5O2", "note": "In every method the tetragonal cell has distorted with the cell's own period, and only 54 to 75% of the Hf and Zr that could have eight bonds keep them. That can halve its permittivity.", "r²SCAN+rVV10": 39.5, "r²SCAN": 44.9, "PBEsol": 41.5, "LDA": 36.1, "HSE06": 44.1}, {"member": "HfO2", "note": "In every method the tetragonal cell has distorted with the cell's own period, and only 36 to 54% of the Hf and Zr that could have eight bonds keep them. That can halve its permittivity. The tetragonal phase's ions don't respond linearly to fields of ±1 MV/cm in r²SCAN+rVV10, so its linear values may hold only for much smaller ones.", "r²SCAN+rVV10": 46.0, "r²SCAN": 59.2, "PBEsol": 56.7, "LDA": 31.7, "HSE06": 49.6}, {"member": "ZrO2", "note": "In r²SCAN and HSE06 the tetragonal cell has distorted with the cell's own period, and only 68 to 71% of the Hf and Zr that could have eight bonds keep them. That can halve its permittivity. The other methods are in a less distorted form.", "r²SCAN+rVV10": 44.7, "r²SCAN": 44.1, "PBEsol": 44.8, "LDA": 36.1, "HSE06": 44.0}], "agreement": {"margin": 0.4, "all methods": {"on_each_member's_sign": {"agree": 3, "disagree": 0}, "on_each_pair's_order": {"agree": 0, "disagree": 3}}, "r²SCAN against r²SCAN+rVV10": {"on_each_member's_sign": {"agree": 3, "disagree": 0}, "on_each_pair's_order": {"agree": 2, "disagree": 1}, "mean_difference": 6.0, "mean_absolute_difference_as_percent_of_the_mean_size": 14.7, "mean_absolute_difference_in_changes_between_members_as_percent_of_their_mean_size": 212.3}, "PBEsol against r²SCAN+rVV10": {"on_each_member's_sign": {"agree": 3, "disagree": 0}, "on_each_pair's_order": {"agree": 3, "disagree": 0}, "mean_difference": 4.27, "mean_absolute_difference_as_percent_of_the_mean_size": 9.8, "mean_absolute_difference_in_changes_between_members_as_percent_of_their_mean_size": 163.1}, "LDA against r²SCAN+rVV10": {"on_each_member's_sign": {"agree": 3, "disagree": 0}, "on_each_pair's_order": {"agree": 0, "disagree": 2, "too_close_to_tell": 1}, "mean_difference": -8.77, "mean_absolute_difference_as_percent_of_the_mean_size": 20.2, "mean_absolute_difference_in_changes_between_members_as_percent_of_their_mean_size": 167.7}, "HSE06 against r²SCAN+rVV10": {"on_each_member's_sign": {"agree": 3, "disagree": 0}, "on_each_pair's_order": {"agree": 2, "disagree": 0, "too_close_to_tell": 1}, "mean_difference": 2.5, "mean_absolute_difference_as_percent_of_the_mean_size": 6.8, "mean_absolute_difference_in_changes_between_members_as_percent_of_their_mean_size": 81.5}}}, {"quantity": "the monoclinic phase's mean static permittivity", "methods_and_checks": ["DFT, for one domain at 0 K, from structures that the learned potential PET-MAD proposed. Each functional has its own relaxations. Against measurements, the static permittivity of stress-free cells in r²SCAN+rVV10 had errors of −31 to +145% (8 values) in HfO2 and its alloys and −11 to +27% (6 values) in ZrO2 and its alloys."], "members": [{"member": "Hf0.5Zr0.5O2", "r²SCAN+rVV10": 19.7, "r²SCAN": 20.3, "PBEsol": 20.7, "LDA": 19.5, "HSE06": 19.7}, {"member": "HfO2", "r²SCAN+rVV10": 18.5, "r²SCAN": 19.1, "PBEsol": 19.6, "LDA": 18.5, "HSE06": 18.6}, {"member": "ZrO2", "r²SCAN+rVV10": 20.9, "r²SCAN": 21.5, "PBEsol": 21.9, "LDA": 20.4, "HSE06": 20.8}], "agreement": {"margin": 0.2, "all methods": {"on_each_member's_sign": {"agree": 3, "disagree": 0}, "on_each_pair's_order": {"agree": 3, "disagree": 0}}, "r²SCAN against r²SCAN+rVV10": {"on_each_member's_sign": {"agree": 3, "disagree": 0}, "on_each_pair's_order": {"agree": 3, "disagree": 0}, "mean_difference": 0.6, "mean_absolute_difference_as_percent_of_the_mean_size": 3.0, "mean_absolute_difference_in_changes_between_members_as_percent_of_their_mean_size": 0.0}, "PBEsol against r²SCAN+rVV10": {"on_each_member's_sign": {"agree": 3, "disagree": 0}, "on_each_pair's_order": {"agree": 3, "disagree": 0}, "mean_difference": 1.03, "mean_absolute_difference_as_percent_of_the_mean_size": 5.2, "mean_absolute_difference_in_changes_between_members_as_percent_of_their_mean_size": 4.2}, "LDA against r²SCAN+rVV10": {"on_each_member's_sign": {"agree": 3, "disagree": 0}, "on_each_pair's_order": {"agree": 3, "disagree": 0}, "mean_difference": -0.233, "mean_absolute_difference_as_percent_of_the_mean_size": 1.2, "mean_absolute_difference_in_changes_between_members_as_percent_of_their_mean_size": 20.8}, "HSE06 against r²SCAN+rVV10": {"on_each_member's_sign": {"agree": 3, "disagree": 0}, "on_each_pair's_order": {"agree": 3, "disagree": 0}, "mean_difference": 0.0, "mean_absolute_difference_as_percent_of_the_mean_size": 0.3, "mean_absolute_difference_in_changes_between_members_as_percent_of_their_mean_size": 8.3}}}]}